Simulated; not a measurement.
{"material": "amorphous SiO₂/largely crystalline HfO₂ with an oxide layer of 75% Y and 25% W", "family": "dipole layers between amorphous silica and largely crystalline hafnia", "design": {"dopant": "Y", "codopant": "W", "share": 25}, "added_cations_1e14_per_cm2": {"W": 1.81, "Y": 5.44}, "method": "Learned potentials made this structure. NEP89 quenched the two films, and PET-MAD relaxed them, and then, with every mass set to 25 u, melted the middle of the stack at 5000 K, held it at 3200 K for 4.5 ps, cooled it to 1400 K in 9 ps and then to 100 K, and relaxed it. r²SCAN at 500 eV (PAW, Γ point, dipole correction) then relaxed it for up to 12 steps, towards 0.12 eV/Å. Atoms tagged 0 stayed where the potentials put them, and those tagged 2 moved as one body. The undoped stacks' and crystalline oxides' values were calculated beforehand in the DFT code, with the same PAW files. A threshold shift is the vacuum step of a blank, which is the same stack with a layer of HfO₂, less this stack's.", "check_against_measurements": "This method missed its check: for six elements, differences between mean shifts were 0.32 V off, where 0.25 was allowed and predicting no change gives 0.44. That supports a large change's direction, and not its size. The other quantities are unchecked. No measured shift was compared for W. Measured with Y alone, in other stacks: −0.14 V for 0.1 nm of its oxide, and −0.22 V for 0.7 nm (Zheng et al., IEEE Transactions on Electron Devices, 2022).", "limits": "There is no silicon channel, gate metal or fixed charge, and the layer was put at the interface by hand. The potentials have no explicit long-range electrostatics. PET-MAD's energies favour large dipoles more than r²SCAN's do, so it probably exaggerates differences between layers. The slab's free faces can set its gap. The melt's height is fixed by an assumed volume for each oxide, which the added thickness mostly repeats.", "note": "This is one small glass. Its step scatters from glass to glass by 0.6 to 1.2 V, depending on the layer, so only the mean of many is a prediction. A state's shares are as the DFT code divides it among the atoms, and another division would give other shares.", "zero_of_the_shifts": "The blank only adds HfO₂ to HfO₂, which should shift nothing, yet its vacuum step lies 0.26 ± 0.05 V from that of the stack with no layer, for an unknown cause. So the zero of these shifts is unsure by about that much, and those from the blank were mostly more negative than the measured ones.", "threshold_shift_of_all_cells_V": {"mean": -0.401, "standard_error": 0.072, "cells": 128, "mean_from_the_stack_with_no_layer": -0.137}, "r2SCAN": {"vacuum_step_hafnia_less_silica_eV": -0.994, "slab_gap_eV": 3.305, "highest_filled_state_shares": {"O": 0.93, "Si": 0.01, "Hf": 0.0, "Y": 0.06, "W": 0.0}, "lowest_empty_state_shares": {"O": 0.41, "Si": 0.03, "Hf": 0.0, "Y": 0.0, "W": 0.56}, "threshold_shift_V": 0.028, "largest_force_left_eV_per_angstrom": 0.568, "dopants": {"W": {"effective_coordination_number": 4.1, "oxygen_bond_angstrom": 1.818, "share_of_its_oxygens_on_Si": 0.2, "share_of_its_oxygens_on_Hf": 0.3}, "Y": {"effective_coordination_number": 5.04, "oxygen_bond_angstrom": 2.238, "share_of_its_oxygens_on_Si": 0.36, "share_of_its_oxygens_on_Hf": 0.44}}, "Si_O_Si_bridges": 43, "oxygens_on_one_Si": 10, "O_O_bonds": 0}, "HSE06_on_that_structure": {"vacuum_step_hafnia_less_silica_eV": -1.089, "slab_gap_eV": 4.418}, "structure_from_the_learned_potentials": {"cell_angstrom": [10.5, 10.5, 30.0], "elements": "O Si Si Si O O O Si O O O O O O O Si O O Si Si O O Si O O Si O O Si O Si O Si O Si O O O Si O O O O O Si Si O O O Si O O O O Si O O Si O O O O O Si O Si O Si Si Si O O O O Hf O O O Hf Hf O Hf O Hf Hf O O Hf O O O O Hf O O O O Hf Hf O O O Hf O O Hf O O O O Hf O Hf Hf O O Hf Hf Hf O O O O O O O O O Hf O O Hf Hf Hf Hf O O O O Hf O O O O O Y O O Y O O O W O Y Y Y O O O W Y O O O O O", "tags": "00010101100101010011101101110001011110000001000010010101011110101100010112121211111222221212111212222222112122211212121121221211112122121122211111111111111111111111111", "positions_angstrom": [[7.743, 0.365, 5.807], [9.655, 6.299, 8.426], [7.18, 1.645, 6.682], [8.532, 6.823, 11.34], [1.966, 5.513, 6.009], [2.753, 3.834, 9.947], [10.245, 7.582, 7.641], [2.68, 9.412, 10.532], [2.163, 0.349, 11.052], [6.762, 8.245, 5.612], [7.498, 1.3, 8.26], [10.095, 10.396, 10.78], [8.402, 5.485, 7.775], [4.95, 7.772, 15.455], [0.429, 5.288, 8.347], [0.415, 9.673, 17.013], [3.124, 0.401, 7.033], [3.268, 7.054, 7.771], [1.576, 8.239, 13.013], [3.004, 4.309, 11.455], [6.962, 6.314, 11.456], [9.973, 4.476, 6.056], [5.31, 6.239, 11.441], [4.836, 7.136, 12.727], [5.882, 6.712, 7.6], [0.513, 5.489, 12.616], [8.777, 8.311, 11.915], [7.099, 10.096, 10.405], [1.796, 0.036, 7.903], [5.55, 1.588, 6.483], [4.544, 6.226, 8.358], [2.068, 8.208, 11.444], [3.195, 3.532, 8.45], [9.1, 6.786, 9.838], [1.233, 2.672, 12.943], [1.237, 1.72, 14.197], [0.459, 4.087, 13.425], [1.057, 1.199, 8.798], [6.973, 10.341, 8.809], [4.412, 6.795, 5.473], [4.245, 4.676, 7.976], [9.366, 8.758, 5.621], [4.045, 2.17, 8.558], [4.535, 4.827, 11.687], [7.913, 9.271, 6.202], [8.308, 4.665, 6.378], [7.144, 5.593, 5.574], [2.264, 9.379, 8.949], [2.744, 3.138, 12.523], [2.872, 6.86, 6.194], [5.365, 10.351, 8.451], [4.782, 6.624, 9.934], [7.734, 9.245, 7.85], [4.277, 9.434, 10.918], [6.051, 6.814, 5.988], [0.526, 2.251, 11.482], [7.751, 3.126, 6.352], [9.578, 9.732, 12.218], [8.299, 2.335, 18.944], [0.422, 9.335, 13.101], [0.938, 6.8, 13.528], [1.903, 3.441, 7.438], [9.48, 5.747, 12.135], [0.908, 4.65, 6.915], [1.773, 5.399, 11.602], [4.09, 7.211, 14.192], [0.64, 10.018, 6.932], [0.274, 8.526, 6.441], [4.538, 0.976, 7.601], [0.777, 0.995, 10.469], [1.712, 7.989, 5.803], [8.704, 0.199, 13.108], [8.78, 0.533, 20.592], [2.192, 5.806, 22.706], [9.794, 2.333, 20.366], [10.166, 2.311, 22.499], [8.789, 4.122, 20.578], [2.193, 9.307, 22.708], [4.57, 2.316, 20.394], [4.616, 5.716, 20.433], [1.709, 0.268, 17.046], [9.883, 5.846, 20.355], [0.572, 2.207, 18.776], [3.659, 9.306, 24.106], [6.323, 0.563, 23.004], [7.439, 2.314, 22.707], [4.911, 5.812, 22.522], [6.323, 7.561, 23.004], [0.779, 4.061, 20.744], [4.954, 0.56, 24.479], [3.145, 9.361, 18.805], [7.769, 4.063, 24.523], [9.838, 9.292, 20.396], [6.047, 4.08, 20.739], [8.376, 5.91, 18.872], [7.436, 9.312, 22.709], [3.379, 5.887, 14.782], [3.659, 2.305, 24.106], [8.916, 2.311, 24.087], [10.208, 7.561, 24.454], [7.768, 0.564, 24.522], [10.164, 5.81, 22.499], [3.658, 5.806, 24.104], [4.911, 9.311, 22.523], [0.533, 9.253, 18.652], [2.03, 0.602, 19.203], [2.511, 7.555, 24.522], [9.582, 5.69, 15.665], [2.511, 4.056, 24.522], [4.954, 7.557, 24.479], [1.079, 0.556, 22.987], [0.71, 5.952, 18.804], [2.129, 7.458, 19.113], [1.079, 4.056, 22.984], [3.542, 7.511, 20.556], [2.51, 0.556, 24.527], [7.303, 4.126, 19.047], [8.916, 5.81, 24.086], [1.936, 4.003, 19.018], [3.491, 4.007, 20.682], [10.209, 4.058, 24.455], [2.862, 7.3, 17.185], [10.206, 0.561, 24.454], [4.954, 4.06, 24.48], [6.038, 7.549, 20.918], [4.912, 2.313, 22.523], [5.816, 6.029, 18.768], [5.896, 9.216, 18.878], [4.61, 9.313, 20.396], [3.253, 5.604, 18.864], [2.194, 2.305, 22.708], [7.249, 7.587, 19.322], [1.078, 7.557, 22.984], [8.915, 9.31, 24.087], [7.269, 0.503, 19.086], [7.438, 5.811, 22.707], [0.811, 7.642, 20.8], [3.089, 2.283, 18.888], [7.769, 7.56, 24.521], [6.323, 4.062, 23.005], [10.164, 9.311, 22.499], [6.042, 0.581, 20.787], [0.801, 0.478, 20.809], [9.712, 0.073, 16.51], [6.939, 4.113, 17.06], [1.065, 6.14, 15.977], [5.286, 1.597, 11.528], [1.569, 4.126, 16.987], [4.445, 5.774, 16.88], [8.385, 9.241, 18.869], [3.512, 0.55, 20.657], [2.9, 8.433, 13.99], [5.671, 10.446, 11.616], [9.212, 2.55, 15.474], [0.68, 2.206, 16.247], [8.115, 0.748, 15.118], [8.139, 4.303, 15.302], [4.415, 3.572, 16.677], [6.414, 2.373, 15.055], [4.399, 0.821, 16.383], [5.545, 2.166, 16.642], [3.378, 9.267, 16.366], [5.967, 10.096, 13.28], [8.747, 7.57, 20.741], [0.899, 8.445, 16.134], [5.748, 2.3, 18.704], [6.969, 0.832, 17.076]]}, "structure_after_r2SCAN": {"cell_angstrom": [10.5, 10.5, 30.0], "elements": "O Si Si Si O O O Si O O O O O O O Si O O Si Si O O Si O O Si O O Si O Si O Si O Si O O O Si O O O O O Si Si O O O Si O O O O Si O O Si O O O O O Si O Si O Si Si Si O O O O Hf O O O Hf Hf O Hf O Hf Hf O O Hf O O O O Hf O O O O Hf Hf O O O Hf O O Hf O O O O Hf O Hf Hf O O Hf Hf Hf O O O O O O O O O Hf O O Hf Hf Hf Hf O O O O Hf O O O O O Y O O Y O O O W O Y Y Y O O O W Y O O O O O", "tags": "00010101100101010011101101110001011110000001000010010101011110101100010112121211111222221212111212222222112122211212121121221211112122121122211111111111111111111111111", "positions_angstrom": [[7.743, 0.365, 5.807], [9.655, 6.299, 8.426], [7.18, 1.645, 6.682], [8.464, 6.753, 11.254], [1.966, 5.513, 6.009], [2.788, 3.871, 9.947], [10.245, 7.582, 7.641], [2.652, 9.487, 10.538], [2.039, 0.386, 11.062], [6.762, 8.245, 5.612], [7.498, 1.3, 8.26], [9.946, 10.461, 10.662], [8.402, 5.485, 7.775], [4.531, 7.766, 15.342], [0.429, 5.288, 8.347], [-0.446, 9.659, 16.482], [3.124, 0.401, 7.033], [3.268, 7.054, 7.771], [1.302, 8.331, 12.881], [2.983, 4.345, 11.466], [6.909, 6.236, 11.433], [9.973, 4.476, 6.056], [5.265, 6.288, 11.402], [4.814, 7.358, 12.552], [5.882, 6.712, 7.6], [0.455, 5.517, 12.477], [8.685, 8.227, 11.84], [7.052, 9.914, 10.348], [1.796, 0.036, 7.903], [5.55, 1.588, 6.483], [4.544, 6.226, 8.358], [1.915, 8.284, 11.357], [3.195, 3.532, 8.45], [9.006, 6.856, 9.753], [1.104, 2.725, 12.791], [0.898, 1.654, 13.914], [0.419, 4.155, 13.342], [1.057, 1.199, 8.798], [6.973, 10.341, 8.809], [4.412, 6.795, 5.473], [4.245, 4.676, 7.976], [9.366, 8.758, 5.621], [4.045, 2.17, 8.558], [4.513, 4.88, 11.725], [7.913, 9.271, 6.202], [8.308, 4.665, 6.378], [7.144, 5.593, 5.574], [2.264, 9.379, 8.949], [2.657, 3.132, 12.469], [2.872, 6.86, 6.194], [5.365, 10.351, 8.451], [4.745, 6.651, 9.91], [7.734, 9.245, 7.85], [4.248, 9.594, 10.949], [6.051, 6.814, 5.988], [0.425, 2.358, 11.309], [7.751, 3.126, 6.352], [9.316, 9.732, 12.014], [7.445, 2.309, 18.346], [0.148, 9.448, 12.967], [0.646, 6.89, 13.362], [1.903, 3.441, 7.438], [9.457, 5.634, 11.875], [0.908, 4.65, 6.915], [1.775, 5.459, 11.55], [3.877, 7.338, 13.914], [0.64, 10.018, 6.932], [0.274, 8.526, 6.441], [4.538, 0.976, 7.601], [0.682, 1.025, 10.419], [1.712, 7.989, 5.803], [8.132, 0.099, 12.656], [7.881, 0.52, 19.999], [1.3, 5.789, 22.089], [8.918, 2.307, 19.764], [9.273, 2.294, 21.882], [7.894, 4.103, 19.969], [1.3, 9.29, 22.092], [3.683, 2.282, 19.799], [3.704, 5.692, 19.838], [0.944, 0.092, 16.47], [8.976, 5.841, 19.729], [-0.283, 2.164, 18.192], [2.766, 9.288, 23.489], [5.43, 0.545, 22.387], [6.546, 2.296, 22.09], [4.018, 5.794, 21.905], [5.43, 7.543, 22.388], [-0.118, 4.073, 20.114], [4.061, 0.542, 23.862], [2.256, 9.327, 18.331], [6.876, 4.045, 23.906], [8.918, 9.272, 19.805], [5.154, 4.056, 20.159], [7.466, 5.875, 18.24], [6.543, 9.295, 22.092], [3.274, 5.89, 14.159], [2.766, 2.288, 23.489], [8.023, 2.294, 23.47], [9.315, 7.544, 23.837], [6.875, 0.546, 23.905], [9.271, 5.793, 21.882], [2.765, 5.788, 23.487], [4.018, 9.294, 21.906], [-0.336, 9.302, 18.14], [1.137, 0.569, 18.634], [1.618, 7.538, 23.906], [8.45, 5.705, 14.91], [1.618, 4.039, 23.905], [4.061, 7.54, 23.863], [0.186, 0.539, 22.37], [-0.271, 6.041, 18.132], [1.231, 7.457, 18.528], [0.186, 4.038, 22.368], [2.656, 7.48, 19.984], [1.618, 0.538, 23.91], [6.41, 4.083, 18.47], [8.023, 5.792, 23.47], [1.074, 3.935, 18.436], [2.601, 3.977, 20.078], [9.316, 4.04, 23.838], [1.929, 7.384, 16.564], [9.314, 0.543, 23.838], [4.061, 4.042, 23.864], [5.165, 7.569, 20.265], [4.019, 2.295, 21.906], [4.91, 5.937, 18.177], [4.883, 9.179, 18.136], [3.73, 9.288, 19.815], [2.291, 5.616, 18.303], [1.301, 2.287, 22.092], [6.348, 7.551, 18.647], [0.185, 7.54, 22.368], [8.022, 9.293, 23.47], [6.402, 0.516, 18.485], [6.545, 5.794, 22.091], [-0.097, 7.603, 20.202], [2.222, 2.243, 18.286], [6.876, 7.543, 23.904], [5.43, 4.044, 22.388], [9.271, 9.293, 21.882], [5.15, 0.519, 20.158], [-0.105, 0.485, 20.228], [8.951, 0.26, 16.091], [6.108, 3.941, 16.458], [-0.227, 6.14, 15.736], [5.565, 1.536, 11.57], [0.626, 4.126, 16.474], [3.512, 5.765, 16.334], [7.448, 9.233, 18.267], [2.617, 0.537, 20.087], [2.643, 8.528, 13.821], [5.776, 10.365, 11.717], [8.44, 2.562, 14.716], [-0.16, 2.175, 15.705], [7.331, 0.711, 14.67], [7.148, 4.187, 14.576], [3.521, 3.584, 16.111], [5.558, 2.345, 14.455], [3.565, 0.898, 15.873], [4.716, 2.246, 16.059], [3.072, 9.295, 16.202], [5.692, 10.015, 13.43], [7.827, 7.542, 20.089], [-0.516, 8.306, 15.718], [4.893, 2.309, 18.143], [6.114, 0.839, 16.505]]}, "run_times": ["melt and quench of 2 cells with the learned potential PET-MAD, 64 runs (167 atoms): 2,083 to 6,681 s each on 4 vCPUs (AMD EPYC, Intel Xeon).", "r²SCAN relaxation, 128 runs (167 atoms): 107 to 625 s each on 16 vCPUs (AMD EPYC, Intel Xeon).", "HSE06 single point, 4 runs (167 atoms): 434 to 575 s each on 16 vCPUs (AMD EPYC)."]}